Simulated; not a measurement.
{"formula": "Fe4Te3S", "space_group": "P4mm", "property": "relaxed structure and formation energy", "method": {"name": "r²SCAN+rVV10", "program": "dft", "known_error": "On layered crystals in our tests, it missed measured formation enthalpies by 0.08 eV per atom and volumes by 1.9% on average. Its competing phases and elements may have used any of our builds. Put on one zero, their energies agreed within 0.13 meV per atom in nine of ten, but about one magnetic run in fifty ended in another state."}, "notes": ["The values with spin–orbit coupling rest on a further run, with no atom moved and the spins started along c. All the others leave it out.", "The hull is built from a list of measured and predicted phases of these elements, in the same method. Most of those were relaxed by a learned potential and then loosely by DFT, which in a few left the potential's cell as it was.", "In our tests the cohesive energies of 22 transition metals missed by 0.4 eV per atom on average, and a compound carries its elements' errors in proportion.", "A label such as Fe1 counts that element's sites, in the structure's order.", "Its gap is called direct or indirect in the zone of the magnetic cell, which is twice as large as the crystal's primitive cell and folds its bands.", "In square sheets of Fe in tetrahedra, r²SCAN gives moments that are too large, and often a gap. Real crystals with such sheets are mostly metals, with smaller moments or, as in FeSe and LiFeAs, no magnetic order.", "r²SCAN+rVV10 can choose the wrong magnetic order, or give one to a crystal that really has none."], "caution": "Some of these results are doubtful; see the notes after them.", "values": {"formation_energy_eV_per_atom": -0.207, "energy_above_hull_meV_per_atom": 3, "cohesive_energy_eV_per_atom": 3.99, "band_gap_eV": 0.37, "gap_is_direct": true, "least_direct_gap_eV": 0.37, "density_g_per_cm3": 5.68, "volume_Å3_per_atom": 23.32, "magnetic_order": "antiferromagnetic", "kind_of_order_is_decided_in_this_method": true, "net_moment_μB_per_formula_unit": 0.0, "formation_energy_with_spin_orbit_eV_per_atom": -0.2, "band_gap_with_spin_orbit_eV": 0.36, "dimensions_of_bonding": 2, "is_polar": true, "nearest_neighbours_Å": {"Fe–S": 2.3, "Fe–Te": 2.6}, "neighbours": {"Fe1": "4 Te (2 at 2.60 and 2 at 2.61 Å) and 4 Fe at 2.80 Å [FeTe₄ tetrahedron, angles 99 to 115°]", "Fe2": "2 S at 2.30 Å (119° apart), 2 Te at 2.61 Å and 4 Fe at 2.80 Å [FeS₂Te₂ tetrahedron, angles 99 to 119°]", "Te1": "4 Fe at 2.60 Å", "Te2": "4 Fe at 2.61 Å", "Te3": "4 Fe at 2.61 Å", "S": "4 Fe at 2.30 Å"}, "lowest_mixture_of_other_formulas": [{"formula": "FeTe", "space_group": "Cmme", "share_of_atoms": 0.75, "formation_energy_eV_per_atom": -0.103, "structure_is_from": "the Materials Project"}, {"formula": "FeS", "space_group": "P4/nmm", "share_of_atoms": 0.25, "formation_energy_eV_per_atom": -0.532, "structure_is_from": "the Materials Project"}], "energy_above_that_mixture_meV_per_atom": 3}, "structure": {"cell": {"a": 3.966, "c": 11.863}, "sites": [["Fe", "2c", 0.5, 0, 0], ["Fe", "2c", 0.5, 0, 0.471], ["Te", "1a", 0, 0, 0.1421], ["Te", "1a", 0, 0, 0.6139], ["Te", "1b", 0.5, 0.5, 0.8574], ["S", "1b", 0.5, 0.5, 0.3726]], "relaxed_in": "r²SCAN+rVV10", "before_relaxation": {"source": "a calculated one from the Alexandria database", "space_group": "P4mm", "cell": {"a": 3.667, "c": 12.972}, "sites": [["Fe", "2c", 0.5, 0, 0], ["Fe", "2c", 0.5, 0, 0.4798], ["Te", "1a", 0, 0, 0.1434], ["Te", "1a", 0, 0, 0.6089], ["Te", "1b", 0.5, 0.5, 0.8563], ["S", "1b", 0.5, 0.5, 0.3928]]}}, "notes_on_the_results": {"notes": ["DFT reaches this structure both by itself and after a learned potential has taken the relaxation's first steps. No distortion of lower symmetry was looked for, except any that an order of spins or orbitals brings, so the crystal may be unstable against one.", "Through its 4 Te, Fe1 shares edges with 4 Fe, and corners with 4 Fe (Fe–Te–Fe 99°). Through its 2 Te and 2 S, Fe2 shares edges with 4 Fe, and corners with 4 Fe (Fe–Te/S–Fe 99 to 119°).", "The strongest bonds, judged by their lengths, form layers, and the shortest contact between those is Te–S at 3.92 Å.", "The formation energy is relative to ferromagnetic bcc Fe, trigonal Te and orthorhombic S₈.", "Learned potentials relaxed some other structures of this formula and put them higher, and DFT didn't calculate them, so one may still be lower.", "In its magnetic order, a distortion strains the crystal by up to 3.0%, which is averaged out in the structure that is given.", "Spin–orbit coupling changes the gap by at most a third, and on average narrows the direct gaps by under a third of the least one, so the bands are taken not to be inverted by it."]}, "run_times": {"relaxation_and_ground_state": ["The learned potential PET-OMat, first guess at the structure, which DFT may not use (8 atoms): 9 s on 4 vCPUs (AMD EPYC).", "r²SCAN+rVV10 single point, 17 runs (8 atoms): from 17 s (196 k-points, light settings) to 93 s (196 k-points, spin-polarised, light settings) on 4 vCPUs (Intel Xeon), summing to 13 min.", "r²SCAN+rVV10 single point, 10 runs (spin-polarised, light settings): from 6 s (16 atoms, 98 k-points) to 29 s (8 atoms, 243 k-points) on 16 vCPUs, summing to 3.1 min.", "r²SCAN+rVV10 relaxation, 19 runs: from 12 s (8 atoms, 196 k-points, 8 steps) to 2.9 min (16 atoms, 100 k-points, spin-polarised, 12 steps) on 16 vCPUs, summing to 17 min.", "r²SCAN+rVV10 single point, 8 runs (spin-polarised, light settings): from 34 s (16 atoms, 100 k-points) to 3.5 min (8 atoms, 243 k-points) on 16 vCPUs, summing to 9.0 min.", "r²SCAN+rVV10 single point, 4 runs (spin-polarised): from 1.7 min (8 atoms, 243 k-points, light settings) to 5.6 min (16 atoms, 25 k-points) on 4 vCPUs (Intel Xeon), summing to 11 min.", "r²SCAN+rVV10 relaxation, 2 runs (spin-polarised, 11 steps): 6.5 min (8 atoms, 196 k-points) and 9.8 min (16 atoms, 98 k-points) on 16 vCPUs (Intel Xeon).", "r²SCAN+rVV10 single point with band energies, 4 runs (16 atoms, spin-polarised): from 8 s (48 k-points, bands at 12 k-points) to 69 s (100 k-points, bands at 76 k-points) on 16 vCPUs, summing to 2.6 min.", "r²SCAN+rVV10+SOC single point with band energies, 2 runs (16 atoms, 48 k-points): 49 s (bands at 12 k-points) and 71 s (with a search for the band edges over many further k-points) on 16 vCPUs (Intel Xeon).", "Together these used 15 vCPU-hours."]}}